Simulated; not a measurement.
{"formula": "Zr4AlGe7", "space_group": "I-4m2", "property": "relaxed structure and formation energy", "method": {"name": "r²SCAN", "program": "dft", "known_error": "On alloys and other crystals with few anions or none in our tests, it missed measured formation enthalpies by 0.05 eV per atom and volumes by 1.5% on average. Its competing phases and elements may have used any of our builds. Put on one zero, their energies agreed within 0.13 meV per atom in nine of ten, but about one magnetic run in fifty ended in another state."}, "notes": ["A learned potential took the relaxation's first steps, and DFT finished it. No distortion of lower symmetry was looked for, except any that an order of spins or orbitals brings, so the crystal may be unstable against one.", "The hull is built from a list of measured and predicted phases of these elements, in the same method. Most of those were relaxed by a learned potential and then loosely by DFT, which in a few left the potential's cell as it was.", "In our tests the cohesive energies of 22 transition metals missed by 0.4 eV per atom on average, and a compound carries its elements' errors in proportion.", "The states at the Fermi level are averaged over about 0.1 eV.", "A label such as Zr1 counts that element's sites, in the structure's order.", "The formation energy is relative to ω-Zr (lower in r²SCAN than its usual form), fcc Al and diamond Ge.", "Our list of phases has no other structure of this formula, so none was compared."], "structure": {"cell": {"a": 3.802, "c": 30.124}, "sites": [["Zr", "4e", 0, 0, 0.1776], ["Zr", "4f", 0, 0.5, 0.0743], ["Al", "2a", 0, 0, 0], ["Ge", "2b", 0, 0, 0.5], ["Ge", "2c", 0, 0.5, 0.25], ["Ge", "2d", 0, 0.5, 0.75], ["Ge", "4e", 0, 0, 0.347], ["Ge", "4f", 0, 0.5, 0.5925]], "relaxed_in": "r²SCAN", "before_relaxation": {"source": "a calculated one, made by putting other elements into a structure from the Materials Project or the Crystallography Open Database and relaxing it with the learned potential PET-OMat", "space_group": "I-4m2", "cell": {"a": 3.851, "c": 29.894}, "sites": [["Zr", "4e", 0, 0, 0.1772], ["Zr", "4f", 0, 0.5, 0.075], ["Al", "2a", 0, 0, 0], ["Ge", "2b", 0, 0, 0.5], ["Ge", "2c", 0, 0.5, 0.25], ["Ge", "2d", 0, 0.5, 0.75], ["Ge", "4e", 0, 0, 0.3461], ["Ge", "4f", 0, 0.5, 0.5917]]}}, "values": {"formation_energy_eV_per_atom": -0.638, "energy_above_hull_meV_per_atom": 0, "cohesive_energy_eV_per_atom": 5.1, "band_gap_eV": 0.0, "states_at_fermi_level_per_eV_per_atom": 0.19, "unenhanced_sommerfeld_coefficient_mJ_per_K2_per_mol_of_atoms": 0.45, "density_g_per_cm3": 6.87, "volume_Å3_per_atom": 18.14, "magnetic_order": "none", "dimensions_of_bonding": 3, "is_polar": false, "nearest_neighbours_Å": {"Ge–Ge": 2.63, "Al–Ge": 2.69, "Zr–Ge": 2.74}, "neighbours": {"Zr1": "10 Ge (4 at 2.79, 4 at 2.89 and 2 at 3.19 Å) and 2 Zr at 3.65 Å", "Zr2": "8 Ge (4 at 2.74, 2 at 2.94 and 2 at 3.04 Å), 2 Al at 2.94 Å and 2 Zr at 3.65 Å", "Al": "4 Ge at 2.69 Å and 4 Zr at 2.94 Å", "Ge1": "4 Al at 2.69 Å and 4 Zr at 2.94 Å", "Ge2 and Ge3": "4 Ge at 2.69 Å and 4 Zr at 2.89 Å", "Ge4": "2 Ge at 2.63 Å and 6 Zr (4 at 2.79 and 2 at 3.04 Å)", "Ge5": "2 Ge at 2.63 Å and 6 Zr (4 at 2.74 and 2 at 3.19 Å)"}, "shortest_distances_of_other_pairs_Å": {"Al–Al": 3.8}, "lowest_mixture_of_other_formulas": [{"formula": "Zr3AlGe5", "space_group": "Amm2", "share_of_atoms": 0.75, "formation_energy_eV_per_atom": -0.638, "structure_is_by_analogy": true}, {"formula": "ZrGe2", "space_group": "Cmcm", "share_of_atoms": 0.25, "formation_energy_eV_per_atom": -0.625, "structure_is_from": "the Materials Project"}], "energy_above_that_mixture_meV_per_atom": -3}, "notes_on_the_results": {"notes": ["The relaxed crystal is itself among the listed phases, one built by analogy with a form of Ti₄AlGe₇.", "No lower state came from starting with parallel spins."]}, "run_times": {"relaxation_and_ground_state": ["The learned potential PET-MAD, first guess at the structure, which DFT may not use (12 atoms): 11 s on 4 vCPUs (Intel Xeon).", "r²SCAN single point, 5 runs (12 atoms): from 12 s (243 k-points, light settings) to 25 s (243 k-points, spin-polarised, light settings) on 4 vCPUs (AMD EPYC), summing to 93 s.", "r²SCAN relaxation (12 atoms, 200 k-points, 6 steps): 11 s on 16 vCPUs (AMD EPYC).", "r²SCAN single point with band energies (12 atoms, 200 k-points, bands at 119 k-points): 18 s on 16 vCPUs (AMD EPYC).", "Together these used 15 vCPU-minutes."]}}